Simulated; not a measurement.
{"material": "amorphous Si₇₀Al₂₂Ba₈ oxynitride with 44% N", "family": "silicate glasses and oxynitrides", "design": {"base": "Si", "second": "Ba", "second_percent": 8, "third": "Al", "third_percent": 22, "fourth": null, "fourth_percent": 0, "nitrogen": 44}, "nominal_atomic_percent": {"Al": 8.86, "Ba": 3.22, "N": 26.28, "O": 33.45, "Si": 28.18}, "method": "One cell of this glass, which learned potentials quenched from the melt and DFT then relaxed. One cell's values scatter about the glass's. Springs kept the hot anions from pairing. So fast a quench leaves more disorder than a real glass has, and the composition may really crystallise or unmix. VASP then calculated the cells in r²SCAN+rVV10 at one k-point, without spin. A cell counts as relaxed if no force is over 0.15 eV/Å. A learned potential proposes how the ions follow a strain or a field, and directions in which it slides are pinned. That can leave one cell's modulus a fifth too high. The moduli are Voigt's averages, an upper bound. Neighbours are counted within 1.32 times the cation's usual distance to its three nearest anions, and their means are over the cations. The mean bond length averages each kind of bond's median. The formation energy is from the elements' crystals and molecules, whose runs had their own cutoff and k-meshes, with no correction. The electrons' responses are plain r²SCAN's. The spectrum is of independent electrons on a finer mesh, with the empty bands raised by HSE06's shift. Tauc's line is fitted where α is 30,000 to 200,000 per cm, and no gap is given where it ends well below the cells' lowest transitions. The index is at 633 nm, from ε∞ in a finite field, with that spectrum's dispersion.", "check_against_measurements": {"summary": "Against measurements on dense films and bulk glasses of oxides and oxynitrides, this method's mean error, and its root-mean-square error in a change, were: density 1% low and 5% (45 cases); Young's modulus 18% low and 21% (29 cases); index 1% high and 3% (34 cases); dielectric constant κ 3% low and 37% (76 cases); Tauc gap 13% low and 23% (31 cases, and 1 with no value). Over amorphous materials of all sorts, they were 1% high and 2% for 50 bond lengths, and 1% high and 13% for 53 coordination numbers. No formation energy or thermal conductivity was compared.", "properties": {"density": {"bar": "met", "least_change_taken_as_resolved": "12%"}, "Young's modulus": {"bar": "missed, with an error in a change of 21% (23% among films), against a bar of 11% and 64% for predicting no change", "least_change_taken_as_resolved": "26%"}, "refractive index": {"bar": "missed, with an error in a change of 4.1% among films, against a bar of 3.5% and 19% for predicting no change", "least_change_taken_as_resolved": "7%"}, "dielectric constant κ": {"bar": "missed, with an error in a change of 37% (45% among films), against a bar of 15% and 90% for predicting no change", "least_change_taken_as_resolved": "45%"}, "Tauc gap": {"bar": "missed, with an error in a change of 23%, against a bar of 9% and 39% for predicting no change", "least_change_taken_as_resolved": "26%"}, "mean bond length": {"bar": "missed, with an error in a change of 2.7% among films, against a bar of 2% and 22% for predicting no change", "least_change_taken_as_resolved": "4%"}, "mean coordination number": {"bar": "missed, with an error in a change of 13% (15% among films), against a bar of 10% and 69% for predicting no change", "least_change_taken_as_resolved": "17%"}}}, "atoms_in_the_cell": {"Al": 9, "Ba": 3, "N": 27, "O": 34, "Si": 29}, "density_g_per_cm3": 3.206, "youngs_modulus_gpa": 138.622, "mean_coordination": 4.366, "mean_bond_length_angstrom": 1.916, "formation_energy_ev_per_atom": -2.147, "static_dielectric_constant": 8.354, "refractive_index": 1.814, "tauc_gap_ev": 4.357, "bulk_modulus_gpa": 93.6, "shear_modulus_gpa": 55.309, "electronic_dielectric_constant": 3.215, "hse06_gap_between_levels_at_gamma_ev": 3.593, "failures": [], "structure_from_the_learned_potential": {"cubic_cell_side_angstrom": 10.748, "positions_angstrom": {"Al": [[8.399, 0.85, 3.184], [5.441, 2.884, 1.601], [10.625, 9.738, 4.245], [9.661, 8.697, 0.233], [1.533, 9.703, 8.408], [7.762, 9.013, 5.008], [1.72, 2.675, 4.779], [6.775, 10.336, 1.018], [7.687, 1.57, 5.72]], "Ba": [[0.909, 3.309, 9.593], [10.527, 5.776, 5.895], [3.93, 8.332, 6.363]], "N": [[8.83, 1.721, 9.632], [5.223, 4.261, 7.202], [4.132, 1.798, 7.847], [7.428, 4.754, 5.268], [9.377, 8.319, 4.325], [10.358, 7.626, 1.58], [3.312, 3.975, 9.329], [10.587, 5.54, 8.545], [0.787, 2.467, 3.215], [6.053, 9.227, 2.222], [7.923, 3.764, 0.607], [9.178, 1.936, 6.87], [0.115, 4.884, 1.119], [1.245, 2.111, 6.648], [3.938, 6.723, 8.807], [9.178, 4.597, 2.881], [3.244, 1.738, 5.161], [1.59, 6.838, 10.386], [7.55, 1.126, 1.56], [7.95, 4.124, 8.739], [6.405, 7.986, 8.942], [10.025, 0.082, 2.943], [5.621, 2.817, 10.394], [10.085, 2.316, 1.258], [2.659, 5.357, 6.861], [4.598, 5.176, 4.672], [2.533, 9.454, 9.968]], "O": [[4.219, 4.161, 1.962], [2.363, 6.854, 4.812], [5.961, 6.641, 6.648], [7.742, 0.043, 4.716], [2.534, 10.486, 7.177], [5.788, 1.916, 5.47], [6.854, 1.99, 7.518], [4.436, 7.698, 0.216], [10.609, 10.595, 5.752], [7.899, 9.015, 0.267], [8.368, 6.562, 7.767], [4.998, 1.763, 2.861], [6.099, 5.565, 10.177], [8.313, 10.043, 8.684], [10.103, 10.368, 10.714], [6.445, 4.018, 2.876], [6.068, 10.436, 10.159], [6.5, 7.963, 4.404], [1.323, 7.998, 7.896], [1.467, 0.506, 1.219], [1.361, 8.978, 3.783], [0.088, 0.217, 8.307], [7.876, 7.127, 2.318], [1.824, 4.405, 4.545], [10.116, 8.065, 9.453], [7.458, 8.803, 6.671], [3.792, 10.389, 1.562], [3.222, 1.41, 10.363], [8.189, 2.403, 4.141], [8.754, 6.022, 10.544], [4.645, 10.442, 4.241], [3.774, 8.316, 3.261], [1.968, 6.668, 2.292], [5.48, 6.447, 2.426]], "Si": [[5.052, 5.014, 3.018], [5.369, 2.592, 7.024], [0.526, 7.034, 9.002], [5.32, 6.928, 9.788], [8.53, 2.135, 0.583], [2.809, 1.323, 6.784], [9.501, 0.174, 9.355], [2.95, 5.328, 5.258], [6.762, 4.074, 10.09], [4.535, 9.664, 2.785], [7.085, 7.481, 7.46], [2.288, 7.742, 3.454], [4.114, 2.525, 9.518], [4.636, 1.332, 4.343], [10.601, 3.603, 2.338], [0.29, 1.147, 2.138], [8.286, 2.528, 8.215], [5.924, 5.164, 5.886], [6.403, 7.694, 2.829], [3.036, 7.738, 10.053], [9.298, 7.63, 2.846], [7.112, 9.382, 9.569], [2.767, 0.008, 0.363], [8.943, 5.556, 8.927], [0.851, 6.468, 1.137], [9.038, 4.994, 1.072], [10.652, 1.088, 6.755], [7.812, 4.013, 3.847], [3.692, 5.058, 8.109]]}}, "structure_relaxed_by_dft": {"cubic_cell_side_angstrom": 10.739, "positions_angstrom": {"Al": [[8.376, 0.85, 3.183], [5.476, 2.86, 1.596], [10.613, 9.733, 4.24], [9.663, 8.701, 0.228], [1.518, 9.69, 8.405], [7.739, 8.996, 5.003], [1.709, 2.677, 4.79], [6.757, 10.336, 1.016], [7.682, 1.561, 5.72]], "Ba": [[0.922, 3.3, 9.638], [10.548, 5.846, 5.892], [3.933, 8.337, 6.374]], "N": [[8.82, 1.727, 9.623], [5.202, 4.249, 7.181], [4.157, 1.749, 7.838], [7.416, 4.749, 5.277], [9.372, 8.298, 4.343], [10.355, 7.627, 1.577], [3.31, 3.932, 9.28], [10.583, 5.528, 8.537], [0.772, 2.453, 3.229], [6.061, 9.224, 2.237], [7.919, 3.77, 0.602], [9.176, 1.927, 6.864], [0.108, 4.892, 1.134], [1.254, 2.116, 6.651], [3.934, 6.705, 8.818], [9.156, 4.594, 2.879], [3.245, 1.743, 5.157], [1.594, 6.822, 10.376], [7.519, 1.146, 1.56], [7.943, 4.13, 8.722], [6.404, 7.976, 8.948], [9.989, 0.058, 2.921], [5.631, 2.806, 10.383], [10.071, 2.316, 1.263], [2.658, 5.397, 6.852], [4.589, 5.182, 4.655], [2.515, 9.441, 9.973]], "O": [[4.224, 4.127, 1.94], [2.339, 6.864, 4.806], [5.946, 6.629, 6.664], [7.727, 0.032, 4.709], [2.512, 10.478, 7.176], [5.788, 1.905, 5.456], [6.857, 2.002, 7.493], [4.435, 7.716, 0.224], [10.611, 10.582, 5.752], [7.902, 9.031, 0.27], [8.371, 6.576, 7.757], [5.005, 1.736, 2.85], [6.089, 5.562, 10.176], [8.313, 10.037, 8.671], [10.107, 10.374, 10.704], [6.44, 4.005, 2.877], [6.056, 10.434, 10.143], [6.492, 7.919, 4.404], [1.336, 7.986, 7.882], [1.47, 0.521, 1.23], [1.362, 8.994, 3.753], [0.093, 0.224, 8.304], [7.874, 7.132, 2.301], [1.817, 4.407, 4.542], [10.127, 8.07, 9.441], [7.416, 8.81, 6.666], [3.786, 10.364, 1.57], [3.218, 1.394, 10.352], [8.181, 2.401, 4.144], [8.749, 6.024, 10.531], [4.642, 10.426, 4.26], [3.787, 8.304, 3.274], [1.981, 6.676, 2.282], [5.479, 6.428, 2.394]], "Si": [[5.039, 5.003, 2.998], [5.361, 2.58, 7.004], [0.535, 7.019, 8.99], [5.314, 6.926, 9.793], [8.515, 2.14, 0.584], [2.813, 1.317, 6.779], [9.496, 0.185, 9.346], [2.941, 5.34, 5.247], [6.757, 4.074, 10.077], [4.54, 9.656, 2.797], [7.074, 7.479, 7.461], [2.29, 7.748, 3.449], [4.13, 2.497, 9.508], [4.631, 1.328, 4.335], [10.592, 3.601, 2.348], [0.271, 1.137, 2.142], [8.285, 2.534, 8.201], [5.909, 5.163, 5.879], [6.392, 7.677, 2.821], [3.034, 7.729, 10.046], [9.295, 7.631, 2.846], [7.109, 9.379, 9.556], [2.76, 0.0, 0.372], [8.939, 5.556, 8.914], [0.853, 6.468, 1.136], [9.025, 5.003, 1.08], [10.655, 1.089, 6.752], [7.806, 4.012, 3.854], [3.695, 5.044, 8.09]]}}, "run_times": ["melt and quench on the learned potential PET-MAD-S 1.6 (with VASP's single points, to correct its pressure), 6 runs (97 to 104 atoms): 5,340 to 6,027 s each on 4 vCPUs (AMD EPYC).", "r²SCAN+rVV10 relaxation in VASP, 6 runs (97 to 104 atoms): 294 to 1,222 s each on 16 vCPUs (AMD EPYC, Intel Xeon).", "r²SCAN response to a field in VASP, 4 runs (102 to 104 atoms): 667 to 1,796 s each on 16 vCPUs (AMD EPYC, Intel Xeon).", "r²SCAN+rVV10 force constants in VASP, 4 runs (102 to 104 atoms): 438 to 571 s each on 16 vCPUs (AMD EPYC, Intel Xeon).", "r²SCAN+rVV10 elastic constants in VASP, 6 runs (97 to 104 atoms): 753 to 1,281 s each on 16 vCPUs (AMD EPYC, Intel Xeon).", "HSE06 levels in VASP, 4 runs (102 to 104 atoms): 128 to 198 s each on 16 vCPUs (AMD EPYC, Intel Xeon).", "r²SCAN optical spectrum in VASP, 4 runs (102 to 104 atoms): 458 to 888 s each on 16 vCPUs (AMD EPYC, Intel Xeon)."]}